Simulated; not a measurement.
{"formula": "Cu3B7O13Br", "space_group": "F-43c", "property": "magnetic ordering temperature, exchange couplings and magnons", "method": {"name": "r²SCAN+U (U = 3 eV on Cu) fit to collinear orders' energies, with a classical Monte Carlo", "program": "The DFT code and UppASD 6.0.2", "known_error": "Our tests had too few crystals with such spins to give its error."}, "notes": ["These values belong to the calculated collinear order, which may well not be the real one, and another order would have others.", "The couplings are from the energies of collinear orders, with the relaxed crystal held. 12 runs were made, in cells of up to 96 atoms. The k-meshes have 18 to 27 points.", "Without a U, this fit gave KCuF₃ five times its measured temperature, so with spins on Cu its temperatures may be far too high.", "The model leaves out anisotropy, which can hold a collinear order against a small gain.", "The Curie–Weiss temperature is much rougher than an ordering temperature, and can have the wrong sign where couplings compete.", "A coupling's neighbours are the number of such pairs that an atom of its first site has, on average.", "With the same couplings, quantum spins S would have mean-field and Curie–Weiss temperatures (S + 1)/S times as large as these classical ones.", "With a U the couplings and magnons may still be too strong. Classical spins order too low, which can hide that in the temperature.", "The remaining notes are on the crystal's structure and ground state.", "In our tests on ten oxides and oxychlorides of divalent Cu, the gap in r²SCAN with a U missed measured ones by 0.4 eV on average, and was from 1.0 too narrow to 0.4 too wide.", "r²SCAN+U can choose the wrong magnetic order, or give one to a crystal that really has none."], "caution": "Some of these results are doubtful; see the notes after them.", "values": {"neel_temperature_K": null, "mean_field_temperature_K": null, "curie_weiss_temperature_K": -19, "model_keeps_the_order": false, "magnon_bandwidth_meV": null, "mean_spins_with_what_they_induce_μB": {"Cu": 1.0}, "chief_couplings": [{"pair": "Cu–Cu", "distance_Å": 4.23, "neighbours": 8, "spins": "half opposed", "J_meV": 0.07}, {"pair": "Cu–Cu", "distance_Å": 5.98, "neighbours": 4, "spins": "opposed", "J_meV": -1.36}, {"pair": "Cu–Cu", "distance_Å": 5.98, "neighbours": 2, "spins": "opposed", "J_meV": 0.03}, {"pair": "Cu–Cu", "distance_Å": 7.32, "neighbours": 8, "spins": "half opposed", "J_meV": 0.01}, {"pair": "Cu–Cu", "distance_Å": 7.32, "neighbours": 8, "spins": "half opposed", "J_meV": 0.0}, {"pair": "Cu–Cu", "distance_Å": 8.46, "neighbours": 4, "spins": "parallel", "J_meV": -0.02}, {"pair": "Cu–Cu", "distance_Å": 8.46, "neighbours": 8, "spins": "parallel", "J_meV": 0.0}]}, "structure": {"cell": {"a": 11.957}, "sites": [["Cu", "24c", 0, 0.25, 0.25], ["B", "24d", 0.25, 0, 0], ["B", "32e", 0.081, 0.081, 0.081], ["O", "8a", 0, 0, 0], ["O", "96h", 0.0174, 0.0991, 0.1803], ["Br", "8b", 0.25, 0.25, 0.25]], "relaxed_in": "r²SCAN+U (U = 3 eV on Cu)", "starting_structure": "a measured one from the Crystallography Open Database"}, "ground_state": {"method": "r²SCAN+U", "program": "dft", "energy_above_hull_meV_per_atom": 0, "magnetic_order": "antiferromagnetic"}, "notes_on_the_results": {"notes": ["They are fitted to E = −Σ J e·e over pairs of unit vectors, so a positive J favours parallel spins. There are 7 couplings, out to 8.5 Å, which take in those of longer bonds. The fit misses the energies by 0.00 meV per spin, where those energies span 5.5 meV per spin.", "All of one atom's couplings add up to: Cu +5.33 meV. In such a sum each counts as positive where it favours this order. In the model, parallel spins lie 5.1 meV per spin above this order, with the structure held.", "Cooled in UppASD, the model ends in a spiral or canted state, 0.04 meV per spin below this order. That gain is 1.7% of the cooled state's energy. In that state the Cu–Cu pairs at 4.23 Å that are opposed in this order have a mean cosine of 0.00, and the Cu–Cu pairs at 5.98 Å that are opposed in this order have a mean cosine of −0.33.", "In a classical Monte Carlo (UppASD) the cooled state orders at 12 K, against 21 K in mean field. Since that state isn't the collinear order that was calculated, neither of its temperatures is given as a value.", "The remaining notes are on the crystal's structure and ground state.", "In rougher runs, whose k-points may differ, another magnetic order lies only 1.8 meV per Cu above the one that is given, and has a gap in r²SCAN+U that is about 0.4 eV narrower."]}, "run_times": {"this_property": ["r²SCAN+U single point, 11 runs (spin-polarised): from 17 s (48 atoms, 3×3×3 k-mesh) to 82 s (96 atoms, 18 k-points) on 16 vCPUs (AMD EPYC), summing to 8.7 min.", "r²SCAN+U single point (48 atoms, 3×3×3 k-mesh, spin-polarised): 29 s on 4 vCPUs (AMD EPYC).", "UppASD, classical Heisenberg Monte Carlo temperature scan with the model's ground state (6 spins and 126 couplings per cell, supercells of some thousands of spins): 20 s on 16 vCPUs (Intel Xeon).", "Together these used 2.4 vCPU-hours."]}}